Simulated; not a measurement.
{"formula": "MgCu4ZnAl2", "space_group": "P4/mmm", "property": "orbital make-up of the electronic states", "method": {"name": "r²SCAN, with Löwdin's projections of the states", "program": "our DFT code", "known_error": "In our tests on 61 crystals, our DFT code and VASP agreed within 0.05 eV on a centre and 1 point on a share nine times in ten, but another choice of orbitals often changes a share by 10 to 60% of itself, and typically moves a centre by 0.1 eV, or by 0.3 for an early metal's d and 0.7 for a metal's p."}, "notes": ["Our DFT code projects the states on free atoms' orbitals, made orthogonal by Löwdin's method, and our own script averages over energy, so counts and shares are approximate.", "A shell's centre is the mean energy of the middle 80% of its filled states, over all its element's atoms, and its marks are the means around their 10% and 90% points. Its count includes its share of the bonds, so a formally empty shell has one too.", "In our tests against measurement (in arXiv:1505.05245 and arXiv:2007.11150), r²SCAN put the d states of Zn and Cd 1.6 to 3.2 eV too high.", "Energies are from the Fermi level, and states are counted down to −12 eV, or −17 for Zn 3d and Al 3p. A shell may have gaps between its marks, so its centre is a mean and needn't be a level. Weight in a distant band can pull a mark far out, and the centre too.", "Densities of states are of both spins, and are converged to about 5%, except beside narrow peaks and in dips. Those at the Fermi level are averaged over about 0.1 eV, so beside a steep edge they take in its tail."], "caution": "Some of these results are doubtful; see the notes after them.", "structure": {"cell": {"a": 4.207, "c": 5.977}, "sites": [["Mg", "1a", 0, 0, 0], ["Cu", "4i", 0, 0.5, 0.2605], ["Zn", "1d", 0.5, 0.5, 0.5], ["Al", "1b", 0, 0, 0.5], ["Al", "1c", 0.5, 0.5, 0]], "relaxed_in": "r²SCAN", "starting_structure": "a calculated one from the Open Quantum Materials Database"}, "values": {"filled_shells": {"Cu 3d": {"electrons_per_atom": 9.8, "centre_eV": -3.9, "lower_mark_eV": -4.9, "upper_mark_eV": -3.0}, "Zn 3d": {"electrons_per_atom": 10.0, "centre_eV": -8.01, "lower_mark_eV": -8.2, "upper_mark_eV": -7.3}, "Al 3p": {"electrons_per_atom": 3.2, "centre_eV": -3.8, "lower_mark_eV": -7.6, "upper_mark_eV": -0.8}}, "states_at_the_fermi_level_per_eV_per_atom": 0.19, "mean_states_per_eV_per_atom_in_ranges_from_the_fermi_level": {"−1.5 to 0 eV": 0.25, "−0.3 to 0 eV": 0.21, "0 to 0.3 eV": 0.18, "0 to 1.5 eV": 0.22}, "shares_at_the_fermi_level_percent": {"Al 3p": 44, "Cu 3d": 14, "Zn 3d": 1, "the rest": 41}, "states_at_the_fermi_level_per_eV_per_atom_of_its_element": {"Cu 3d": 0.052, "Zn 3d": 0.007, "Al 3p": 0.33}}, "ground_state": {"method": "r²SCAN", "program": "our DFT code", "energy_above_hull_meV_per_atom": 56, "magnetic_order": "none"}, "notes_on_the_results": {"notes": ["Within 1.5 eV of the Fermi level the density of states, per eV and atom and averaged over about 0.1 eV, is highest (0.32) at +1.40 eV. Within 1.5 eV of the Fermi level it is lowest (0.17) at +0.25 eV.", "The rest of the states lies in shells that aren't named, such as most elements' outer s, or in no orbital, as between the atoms. At the Fermi level it is so large that the named shells are a poor description. Most metals' empty p shells aren't projected on, so their neighbours' counts and shares take in part of that weight."]}, "run_times": {"this_property": ["Our DFT code, r²SCAN single point with density of states (8 atoms, 486 k-points, 2,816-point k-mesh for the density of states): 12 s on 16 vCPUs (AMD EPYC)."]}}